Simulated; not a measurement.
{"material": "amorphous As₄₀Ge₂₀Te₄₀", "family": "infrared chalcogenide glasses", "design": {"base": "Te", "second": "Ge", "second_percent": 20, "third": "As", "third_percent": 40, "fourth": null, "fourth_percent": 0}, "nominal_atomic_percent": {"As": 40.0, "Ge": 20.0, "Te": 40.0}, "method": "One cell of this glass, which learned potentials quenched from the melt and DFT then relaxed. One cell's values scatter about the glass's. The melts were cooled under a load, which was chosen to bring six trial glasses near their measured densities. So fast a quench leaves more disorder than a real glass has, and the composition may really crystallise or unmix. VASP then calculated the cells in r²SCAN+rVV10 at one k-point, without spin. A cell counts as relaxed if no force is over 0.15 eV/Å. A learned potential proposes how the ions follow a strain or a field, and directions in which it slides are pinned. That can leave one cell's modulus a fifth too high. The moduli are Voigt's averages, an upper bound. Neighbours are counted within 0.4 Å of the sum of their covalent radii but not across four-membered rings, and their means are over the atoms. The mean bond length averages each kind of bond's median. The formation energy is from the elements' crystals and molecules, whose runs had their own cutoff and k-meshes, with no correction. The electrons' responses are plain r²SCAN's. The spectrum is of independent electrons on a finer mesh, with the empty bands raised by HSE06's shift. Tauc's line is fitted where α is 100,000 to 400,000 per cm. The index is at 1550 nm, from that spectrum alone. The index leaves out the defects' absorption, below the Tauc gap or under 0.25 eV in r²SCAN. A nearly gapless cell's index can be a fifth from the others'.", "check_against_measurements": {"summary": "Against measurements on chalcogenide films and glasses, this method's mean error, and its root-mean-square error in a change, were: density 3% low and 4% (32 cases, and 1 with no value); Young's modulus 14% low and 20% (32 cases); index 7% high and 11% (18 cases); dielectric constant κ 4% high and 24% (8 cases, and 2 with no value); Tauc gap 22% low and 29% (27 cases). Over amorphous materials of all sorts, they were 1% high and 2% for 50 bond lengths, and 1% high and 13% for 53 coordination numbers. Between like materials the Tauc gap did no better than predicting no change. There were too few cases to judge dielectric constant κ. No formation energy or thermal conductivity was compared.", "properties": {"density": {"bar": "met", "least_change_taken_as_resolved": "10%"}, "Young's modulus": {"bar": "missed, with an error in a change of 20%, against a bar of 13% and 44% for predicting no change", "least_change_taken_as_resolved": "22%"}, "refractive index": {"bar": "missed, with an error in a change of 11%, against a bar of 3.5% and 22% for predicting no change", "least_change_taken_as_resolved": "13%"}, "mean bond length": {"bar": "missed, with an error in a change of 2.7% among films, against a bar of 2% and 22% for predicting no change", "least_change_taken_as_resolved": "4%"}, "mean coordination number": {"bar": "missed, with an error in a change of 13% (15% among films), against a bar of 10% and 69% for predicting no change", "least_change_taken_as_resolved": "17%"}}, "failed": {"Tauc gap, between like materials": "an error in a change of 29%, against a bar of 9% and 24% for predicting no change"}}, "atoms_in_the_cell": {"As": 40, "Ge": 20, "Te": 40}, "density_g_per_cm3": 5.132, "youngs_modulus_gpa": 19.521, "mean_coordination": 2.82, "mean_bond_length_angstrom": 2.579, "formation_energy_ev_per_atom": 0.077, "static_dielectric_constant": 17.8, "refractive_index": 3.884, "tauc_gap_ev": 0.77, "bulk_modulus_gpa": 15.543, "shear_modulus_gpa": 7.562, "electronic_dielectric_constant": 12.552, "hse06_gap_between_levels_at_gamma_ev": 0.968, "failures": [], "structure_from_the_learned_potential": {"cubic_cell_side_angstrom": 14.563, "positions_angstrom": {"As": [[9.844, 9.091, 4.526], [6.808, 13.796, 8.085], [1.05, 13.307, 11.194], [6.581, 1.031, 2.745], [2.342, 7.4, 5.734], [2.556, 0.606, 2.227], [13.602, 7.82, 3.312], [0.588, 1.848, 6.801], [0.358, 12.739, 2.711], [0.553, 9.002, 4.94], [0.18, 12.775, 0.255], [11.986, 0.118, 11.738], [6.849, 3.283, 3.728], [1.467, 0.351, 14.511], [3.724, 4.096, 3.167], [8.526, 12.305, 5.14], [1.643, 2.76, 3.057], [2.411, 2.89, 5.448], [7.639, 5.856, 5.874], [13.831, 11.667, 11.993], [14.006, 12.816, 7.289], [0.333, 2.738, 11.138], [11.199, 13.554, 9.642], [5.086, 10.978, 6.545], [13.291, 0.062, 2.774], [12.147, 6.909, 5.157], [13.121, 11.132, 3.346], [6.322, 12.997, 5.809], [0.478, 14.287, 5.573], [0.124, 5.626, 2.939], [14.426, 7.385, 11.267], [9.649, 8.925, 6.968], [9.639, 11.373, 7.199], [4.573, 3.984, 0.827], [14.072, 0.492, 10.513], [6.024, 9.193, 5.139], [10.468, 1.914, 0.51], [12.928, 0.202, 8.321], [12.508, 13.909, 0.519], [7.825, 10.345, 3.899]], "Ge": [[7.305, 3.765, 9.903], [11.028, 2.278, 10.959], [3.103, 10.264, 12.493], [11.924, 10.236, 13.556], [7.324, 8.095, 6.901], [14.326, 6.884, 13.683], [0.813, 9.739, 11.504], [8.093, 1.19, 0.782], [13.928, 5.212, 5.25], [8.859, 1.804, 9.783], [4.643, 1.501, 1.286], [2.823, 7.406, 0.088], [1.265, 12.428, 8.924], [2.802, 13.728, 5.858], [2.458, 6.207, 3.552], [7.205, 1.758, 13.087], [4.268, 5.916, 8.17], [7.925, 11.54, 13.984], [10.916, 7.992, 13.249], [5.57, 12.302, 13.376]], "Te": [[7.741, 11.499, 8.981], [8.076, 14.518, 11.407], [7.661, 9.219, 0.636], [8.86, 0.765, 7.396], [5.864, 7.913, 9.025], [4.333, 7.944, 12.598], [5.853, 3.839, 12.076], [13.893, 1.849, 0.016], [13.193, 8.744, 6.709], [2.495, 2.855, 9.625], [8.33, 7.522, 13.131], [4.711, 11.693, 10.988], [1.616, 5.12, 14.199], [8.718, 6.868, 3.71], [4.363, 1.118, 5.263], [11.354, 11.324, 1.371], [3.619, 11.332, 0.29], [4.868, 0.35, 13.448], [5.77, 3.666, 7.86], [4.068, 7.831, 2.306], [3.264, 5.364, 10.642], [9.403, 2.668, 4.329], [12.335, 11.197, 9.853], [3.252, 11.481, 4.701], [1.673, 9.876, 8.996], [13.046, 2.784, 5.5], [7.1, 4.528, 1.406], [12.101, 6.171, 0.144], [10.659, 3.913, 2.233], [8.276, 13.169, 1.388], [11.769, 13.147, 4.402], [0.731, 9.012, 0.326], [11.878, 7.67, 10.802], [12.835, 3.816, 9.841], [9.892, 11.322, 12.217], [9.095, 5.682, 9.811], [9.739, 4.893, 7.24], [3.381, 13.779, 8.36], [9.893, 3.48, 13.004], [1.066, 5.661, 7.17]]}}, "structure_relaxed_by_dft": {"cubic_cell_side_angstrom": 14.567, "positions_angstrom": {"As": [[9.802, 9.213, 4.494], [6.814, 13.887, 8.143], [1.103, 13.329, 11.242], [6.569, 0.979, 2.722], [2.38, 7.339, 5.735], [2.518, 0.507, 2.224], [13.645, 7.901, 3.271], [0.498, 1.896, 6.801], [0.241, 12.71, 2.861], [0.622, 9.001, 4.957], [0.065, 12.635, 0.37], [12.033, 0.208, 11.782], [6.799, 3.264, 3.709], [1.429, 0.122, 14.508], [3.669, 4.035, 3.196], [8.458, 12.406, 5.182], [1.584, 2.705, 2.921], [2.293, 2.881, 5.344], [7.722, 5.867, 5.872], [13.905, 11.652, 12.071], [13.989, 12.86, 7.319], [0.423, 2.793, 11.131], [11.243, 13.605, 9.686], [5.097, 11.03, 6.703], [13.18, 0.044, 2.803], [12.136, 7.045, 5.12], [12.998, 11.079, 3.445], [6.244, 13.07, 5.879], [0.398, 14.349, 5.539], [0.11, 5.702, 2.881], [14.457, 7.391, 11.235], [9.672, 8.984, 6.937], [9.617, 11.449, 7.214], [4.532, 3.886, 0.844], [14.135, 0.528, 10.533], [6.002, 9.288, 5.201], [10.509, 1.918, 0.512], [12.945, 0.267, 8.333], [12.445, 13.848, 0.507], [7.739, 10.449, 3.905]], "Ge": [[7.327, 3.817, 9.875], [11.078, 2.347, 10.913], [3.099, 10.187, 12.57], [11.914, 10.209, 13.613], [7.351, 8.113, 6.884], [14.417, 6.784, 13.651], [0.853, 9.727, 11.506], [8.113, 1.19, 0.762], [13.861, 5.265, 5.188], [8.904, 1.858, 9.745], [4.616, 1.385, 1.264], [2.954, 7.265, 0.088], [1.276, 12.499, 8.953], [2.719, 13.754, 5.861], [2.44, 6.171, 3.53], [7.27, 1.816, 13.062], [4.314, 5.962, 8.077], [7.897, 11.452, 13.921], [10.91, 7.938, 13.36], [5.547, 12.321, 13.334]], "Te": [[7.682, 11.52, 8.966], [8.196, 14.564, 11.432], [7.73, 9.18, 0.725], [8.922, 0.689, 7.369], [5.92, 7.928, 9.031], [4.429, 7.942, 12.615], [5.814, 3.826, 12.014], [13.916, 1.725, 14.358], [13.295, 8.726, 6.766], [2.555, 2.86, 9.561], [8.332, 7.362, 13.298], [4.607, 11.619, 10.974], [1.721, 4.999, 14.151], [8.801, 6.919, 3.709], [4.282, 1.142, 5.205], [11.288, 11.371, 1.402], [3.582, 11.403, 0.297], [4.912, 0.37, 13.366], [5.85, 3.702, 7.791], [4.167, 7.733, 2.32], [3.279, 5.406, 10.547], [9.361, 2.697, 4.274], [12.418, 11.27, 9.898], [3.225, 11.458, 4.829], [1.753, 9.943, 9.023], [12.937, 2.858, 5.554], [7.043, 4.458, 1.364], [12.188, 6.041, 0.102], [10.63, 3.961, 2.212], [8.121, 13.154, 1.324], [11.702, 13.149, 4.452], [0.852, 8.837, 0.377], [11.926, 7.729, 10.859], [12.91, 3.852, 9.818], [9.863, 11.224, 12.163], [9.112, 5.751, 9.852], [9.856, 4.999, 7.318], [3.345, 13.913, 8.35], [9.893, 3.464, 13.014], [0.999, 5.646, 7.122]]}}, "run_times": ["melt and quench on a learned NEP in LAMMPS, and an anneal on PET-MAD-S 1.6, 6 runs (100 atoms): 776 to 1,273 s each on 4 vCPUs (AMD EPYC, Intel Xeon).", "r²SCAN+rVV10 relaxation in VASP, 6 runs (100 atoms): 326 to 850 s each on 16 vCPUs (AMD EPYC, Intel Xeon).", "r²SCAN response to a field in VASP, 4 runs (100 atoms): 1,393 to 4,771 s each on 16 vCPUs (AMD EPYC, Intel Xeon).", "r²SCAN+rVV10 force constants in VASP, 4 runs (100 atoms): 413 to 790 s each on 16 vCPUs (AMD EPYC).", "r²SCAN+rVV10 elastic constants in VASP, 6 runs (100 atoms): 723 to 913 s each on 16 vCPUs (AMD EPYC, Intel Xeon).", "HSE06 levels in VASP, 4 runs (100 atoms): 193 to 271 s each on 16 vCPUs (AMD EPYC).", "r²SCAN optical spectrum in VASP, 4 runs (100 atoms): 346 to 412 s each on 16 vCPUs (AMD EPYC, Intel Xeon)."]}